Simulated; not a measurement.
{"formula": "Ba4Nb14O23", "space_group": "Cmmm", "property": "a calculation that gave no result", "of": {"calculation": "a search for hops corrected by DFT", "settings": {"ion": "O", "by": "interstitial", "directions": 1}}, "method": {"name": "a search for hops corrected by DFT, for the crystal as relaxed in r²SCAN", "program": "UPET 0.3.1, and the DFT code"}, "structure": {"cell": {"a": 12.471, "b": 20.834, "c": 4.154}, "sites": [["Ba", "8p", 0.1692, 0.3981, 0], ["Nb", "2a", 0, 0, 0], ["Nb", "2c", 0.5, 0, 0.5], ["Nb", "4h", 0.1632, 0, 0.5], ["Nb", "4i", 0, 0.2034, 0], ["Nb", "4j", 0, 0.099, 0.5], ["Nb", "4j", 0, 0.2975, 0.5], ["Nb", "8q", 0.1597, 0.201, 0.5], ["O", "2b", 0.5, 0, 0], ["O", "4g", 0.1706, 0, 0], ["O", "4h", 0.339, 0, 0.5], ["O", "4i", 0, 0.1002, 0], ["O", "4i", 0, 0.3039, 0], ["O", "4j", 0, 0.4045, 0.5], ["O", "8p", 0.1668, 0.1962, 0], ["O", "8q", 0.1665, 0.3013, 0.5], ["O", "8q", 0.1699, 0.0996, 0.5]], "relaxed_in": "r²SCAN", "starting_structure": "a measured one from the Crystallography Open Database"}, "ground_state": {"method": "r²SCAN", "program": "dft", "energy_above_hull_meV_per_atom": 0, "magnetic_order": "none"}, "notes_on_the_results": {"notes": ["No barrier is given for interstitial O, since one candidate hop's saddle wasn't reached or wasn't sought, and the learned potential's rough energy halfway along it, 1.02 eV in this supercell, leaves open that this hop gives a lower path, once 0.43 eV is allowed for that energy's error. The search ran in the learned potential PET-MAD, in a supercell of 123 atoms that repeats every 12.1 Å, with the crystal's lattice held. The interstitial is neutral, since the crystal is a metal. As the potential relaxes it in this supercell, without DFT, the interstitial can rest in several forms. Form A is at (0.00, 0.00, 0.50), with 6 Nb at 2.20 to 2.26 Å and 12 O at 2.95 to 3.00 Å. Form B, which is 0.09 eV higher, is at (0.50, 0.31, 0.50), with 6 Nb at 2.17 to 2.24 Å and 12 O at 2.84 to 3.12 Å. Form C, which is 1.00 eV higher, is a pair of O atoms 2.23 Å apart that share one O3 site. Form D, which is 1.45 eV higher, is a pair of O atoms 2.22 Å apart that share one O6 site. Form F, which is 1.62 eV higher, is at (0.39, 0.23, 0.18), with 3 Nb at 1.99 to 2.03 Å, 1 Ba at 2.87 Å and 3 O at 2.22 to 2.25 Å. Form G, which is 1.65 eV higher, is at (0.11, 0.06, 0.18), with 3 Nb at 1.97 to 2.01 Å, 1 Ba at 2.89 Å and 3 O at 2.21 Å. Form E is 1.53 eV higher, H is 1.94 eV higher and I is 2.23 eV higher. In r²SCAN, form B is the lowest, and form A is 0.19 eV higher. Energies are counted from the interstitial's lowest form, and the potential's values, in the same supercell, are in brackets. Those values, all of the potential's other figures below and the lengths of the hops come from structures that the potential relaxed and DFT didn't. The potential's figures are counted from its own lowest form, which it puts 0.09 eV below the one that is lowest in r²SCAN. The interstitial's hop calculated in r²SCAN is one from form C to form C, in which 3 atoms move, but not in step, by 1.92, 1.13 and 1.10 Å, with its saddle at 1.09 eV (1.66). The potential's own energies, on structures that it relaxed and DFT didn't, give 1.66 eV in this supercell. Taken as they stand, DFT's give a path along c at 1.09 eV. That figure fails a check, so it may be far off, and doesn't count as a value. In the supercell the potential has 1.66 eV for the saddle that limits its own easiest path, and on the same structures, with no atom moved, a second potential, PET-OMat, has 0.65 eV."]}, "run_times": {"this_calculation": ["The learned potential PET-MAD, relaxations and nudged elastic bands for an interstitial's hops, then single points of the smaller cell in PET-OMat (124 atoms, at least 45 paths, minima and saddles relaxed again with 247 atoms): 5.3 h on 16 vCPUs (Intel Xeon).", "The learned potential PET-MAD, finite-difference Hessian to precondition DFT's steps, 3 runs (124 atoms): 4.8 to 4.9 min each on 4 vCPUs (AMD EPYC), summing to 15 min.", "r²SCAN single point, 10 runs (124 atoms, 36 k-points): 76 s to 2.7 min each on 16 vCPUs (AMD EPYC), summing to 20 min.", "Together these used 90 vCPU-hours."]}}